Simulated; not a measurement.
{"formula": "Bi3AlS6", "space_group": "Cmc2_1", "property": "large polarons", "method": {"name": "r²SCAN+rVV10, by Fröhlich's model and Feynman's solution of it, from the band masses, the Born charges and the vibrations at Γ, with the response to a field in r²SCAN", "program": "dft", "known_error": "In our tests on six simple semiconductors and halides, the electrons' coupling lay within 20% of the value that follows from measurements in five (listed by Devreese, arXiv:cond-mat/0004497) and was half of it in CuCl (whose measured phonon we took from memory), and holes, edges of d or f bands and compounds of Pb, Bi or Po weren't tested."}, "notes": ["Spin–orbit coupling is left out. Where an edge is made of the levels of Bi, other than s levels, it can change that carrier's mass severalfold, and the other values change with the mass.", "Masses are in electron masses, at the polar phonons' energy from each band edge, and α is the Fröhlich coupling. The model leaves out short-range forces, which can trap a carrier whatever its α.", "Here k is in the reciprocal vectors of the cell that is given.", "The remaining notes are on the crystal's structure and ground state.", "Without spin–orbit coupling, the gap in r²SCAN+rVV10 of a compound of Pb, Bi or Po can be far wider than the real one, as it is in PbTe and Bi₂Te₃.", "With spin–orbit coupling a gap in r²SCAN+rVV10 is usually too narrow, so it needn't be nearer the real one than the gap without."], "caution": "Some of these results are doubtful; see the notes after them.", "structure": {"cell": {"a": 10.965, "b": 13.591, "c": 6.534}, "sites": [["Bi", "4a", 0, 0.1032, 0], ["Bi", "8b", 0.1858, 0.396, 0.0675], ["Al", "4a", 0, 0.3018, 0.6145], ["S", "4a", 0, 0.2801, 0.2763], ["S", "4a", 0, 0.454, 0.7527], ["S", "8b", 0.1609, 0.027, 0.2866], ["S", "8b", 0.163, 0.2357, 0.7781]], "relaxed_in": "r²SCAN+rVV10", "starting_structure": "a calculated one from the Alexandria database"}, "values": {"electron_frohlich_coupling": 1.17, "electron_polaron_binding_meV": 32, "electron_polaron_mass_m_e": 0.5, "hole_frohlich_coupling": null, "hole_polaron_binding_meV": null, "hole_polaron_mass_m_e": null, "mean_longitudinal_polar_phonon_meV": 26}, "ground_state": {"method": "r²SCAN+rVV10", "program": "dft", "energy_above_hull_meV_per_atom": 36, "magnetic_order": "none"}, "notes_on_the_results": {"notes": ["ε∞ is 10.58 and ε₀ is 61.2, and 1/ε∞ − 1/ε₀, as a mean over directions, is 0.0777. The longitudinal polar modes that screen most lie between 16 and 52 meV. One mean stands for them only roughly.", "Electrons, at a point near k = (0, 0, 0.43): the conductivity mass is 0.39, and α uses ⟨√m⟩² = 0.42. Summed over the polar modes, α is 1.17, and with a mean phonon of 26 meV the length √(ħ/2mω) is 18.5 Å. The polaron is bound by 31.6 meV, and its mass is 0.50. Another valley at a point near k = (0.5, 0, 0.17), 0.14 eV further from the gap, is left out.", "Holes, at the zone-boundary point k = (0, 1, 0): the conductivity mass is 0.60, and α uses ⟨√m⟩² = 0.91. Summed over the polar modes, α is 1.75, and with a mean phonon of 26 meV the length √(ħ/2mω) is 12.6 Å. The polaron is bound by 47.2 meV, and its mass is 1.0. With the band's anisotropy, the coupling is taken to add to the polaron's mass as α = 2.65 would in a round band. By direction and band, the masses run from about 0.23 to 3.4 or more, so one mass stands for them only roughly. None of these numbers for the holes counts as a value, since in r²SCAN+rVV10 another valley at a point near k = (0.5, 0.48, 0.46), or a flat stretch of the band, lies within 0.05 eV of their edge, and the model leaves that out."]}, "run_times": {"this_property": ["r²SCAN+rVV10 finite-difference Γ-point phonons with their ground state (20 atoms, 36 k-points): 2.9 min on 16 vCPUs (AMD EPYC).", "r²SCAN DFPT permittivity and Born charges with their ground state (20 atoms, 36 k-points, further k-points of its own for the field's response): 43 s on 16 vCPUs (AMD EPYC).", "r²SCAN+rVV10 single point with band energies, 6 runs (20 atoms, 24 k-points): from 6 s (bands at 10 k-points) to 35 s (bands at 106 k-points) on 16 vCPUs (AMD EPYC), summing to 1.8 min.", "r²SCAN+rVV10 single point with band energies, 3 runs (20 atoms, 24 k-points): from 14 s to 16 s (both of those: bands at 1 k-point) on 4 vCPUs (AMD EPYC), summing to 44 s.", "Together these used 90 vCPU-minutes."]}}